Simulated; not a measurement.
{"formula": "Ce2AsON", "space_group": "P3m1", "property": "effective masses", "method": {"name": "r²SCAN without spin–orbit coupling or phonons, as the bare bands' conductivity masses, averaged over each edge's carriers at 300 K", "program": "The DFT code and BoltzTraP2 26.3.1"}, "notes": ["A carrier's mass is the harmonic mean over directions.", "The distance to the next band is the least at one k-point, among the states within 0.1 eV of the edge.", "A density-of-states mass gives the effective density of states at 300 K, and can lie under the conductivity mass where a band isn't parabolic."], "caution": "Some of these results are doubtful; see the notes after them.", "structure": {"cell": {"a": 3.939, "c": 6.884}, "sites": [["Ce", "1a", 0, 0, 0], ["Ce", "1b", "1/3", "2/3", 0.4242], ["As", "1c", "2/3", "1/3", 0.7096], ["O", "1a", 0, 0, 0.3422], ["N", "1b", "1/3", "2/3", 0.0954]], "relaxed_in": "r²SCAN", "starting_structure": "a calculated one, made by putting other elements into a structure from the Materials Project or the Crystallography Open Database and relaxing it with the learned potential PET-OMat"}, "values": {"electron_mass_mₑ": 8.1, "electron_masses_by_direction_mₑ": {"in the ab plane": 11, "along c": 5.5}, "electron_density_of_states_mass_mₑ": 6.0, "effective_density_of_conduction_states_at_300_K_per_cm3": 3.7e+20, "conduction_bottom_at": "Γ", "distance_to_the_next_conduction_band_eV": 0.18, "hole_mass_mₑ": 2.0, "hole_masses_by_direction_mₑ": {"in the ab plane": 1.5, "along c": 6.3}, "hole_density_of_states_mass_mₑ": 5.0, "effective_density_of_valence_states_at_300_K_per_cm3": 2.8e+20, "valence_top_at": "A", "distance_to_the_next_valence_band_eV": 0.0}, "ground_state": {"method": "r²SCAN", "program": "dft", "energy_above_hull_meV_per_atom": 0, "magnetic_order": "none"}, "notes_on_the_results": {"notes": ["Two bands meet at the valence top, to within 5 meV.", "The gap of these bands, 0.53 eV, is well under HSE06's with spin–orbit coupling, 0.93, so their edges may be other states than the real ones, or have other shapes.", "The conduction band may be cerium's 4f, which r²SCAN misplaces.", "The remaining notes are on the crystal's structure and ground state.", "At its size, the gap in r²SCAN is typically 20 to 40% too narrow, by our tests, and can be under half the real one."], "on_the_method": {"known_error": "We have no test on bands as narrow as its electrons', whose masses depend strongly on the functional, and whose real carriers often hop as small polarons."}}, "run_times": {"this_property": ["r²SCAN single point with band energies, 5 runs (5 atoms, 288 k-points): from 10 s (bands at 76 k-points) to 30 s (bands at 320 k-points) on 4 vCPUs (AMD EPYC), summing to 83 s.", "BoltzTraP2, band interpolation and Boltzmann transport (5 atoms, 10 bands, 440 irreducible k-points): 15 s on 4 vCPUs (AMD EPYC).", "Together these used 6.5 vCPU-minutes."]}}